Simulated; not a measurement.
{"formula": "Sr2Pd2ZnAl", "space_group": "Ibam", "property": "Bader charges", "method": {"name": "r²SCAN, with Bader's analysis of the density", "program": "our DFT code", "known_error": "In our tests on over 100 crystals, our DFT code's and VASP's mean charges of an element differed by 0.01 e in the median, and by about 0.3 e at most, in perchlorates, where our DFT code's match a calculation with all the electrons."}, "notes": ["A Bader charge is not an oxidation state: in a salt it's usually smaller, and in an alloy it also counts how the atoms share the space.", "Our own script averages the atoms' charges, and gives any maximum of the density on a bond between two like atoms of a non-metal or metalloid to those atoms.", "Electrons between the atoms, as in an electride, count as an atom's unless the density has a maximum there."], "values": {"mean_charges_e": {"Sr": 1.29, "Pd": -2.05, "Zn": 0.07, "Al": 1.45}, "mean_basin_volumes_Å3": {"Sr": 22.3, "Pd": 36.4, "Zn": 16.7, "Al": 10.2}}, "structure": {"cell": {"a": 6.168, "b": 15.216, "c": 6.149}, "sites": [["Sr", "8j", 0.2438, 0.1661, 0], ["Pd", "8j", 0.2382, 0.41, 0], ["Zn", "4a", 0, 0, 0.25], ["Al", "4b", 0.5, 0, 0.25]], "relaxed_in": "r²SCAN", "starting_structure": "a calculated one from the Alexandria database"}, "ground_state": {"method": "r²SCAN", "program": "our DFT code", "energy_above_hull_meV_per_atom": 42, "magnetic_order": "none"}, "run_times": {"this_property": ["Our DFT code, r²SCAN single point with Bader charges (12 atoms, 320 k-points): 57 s on 16 vCPUs (AMD EPYC)."]}}